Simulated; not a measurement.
{"formula": "Cs4Nb3Si4O17", "space_group": "C2/m", "property": "refractive index and optical absorption", "method": {"name": "r²SCAN by independent particles, moved to HSE06's gap, without excitons, local fields, phonons or spin–orbit coupling", "program": "dft", "known_error": "We have no test on magnets, and in our tests on 54 other crystals with direct gaps over 1.2 eV, it missed the refractive index measured below the gap by 3% on average."}, "notes": ["The onsets share the error of HSE06's gap. We have no test on such magnets, and in our tests on 44 magnetic insulators of 3d metals HSE06 missed the measured gap by 0.7 eV on average.", "Coordinates of k are in the reciprocal axes of the conventional cell.", "The remaining notes are on the crystal's structure and ground state.", "r²SCAN can choose the wrong magnetic order, or give one to a crystal that really has none."], "caution": "Some of these results are doubtful; see the notes after them.", "values": {"refractive_index_at_long_wavelengths": 2.26, "electronic_permittivity": 5.42, "refractive_index_at_589_nm": 1.39, "refractive_index_at_589_nm_by_polarisation": {"nearly perpendicular to the ab plane": 0.45, "along b": 1.83, "at 6° from a": 1.88}, "birefringence_at_long_wavelengths": 1.209, "birefringence_at_589_nm": 1.438, "abbe_number": null, "onset_of_direct_absorption_at_1_per_μm_eV": 1.02, "onset_above_band_gap_eV": 0.2, "onset_of_direct_absorption_at_10_per_μm_eV": 1.08, "direct_absorption_at_589_nm_per_μm": 1.1, "efficiency_of_an_ideal_solar_cell_0.5_μm_thick_by_direct_absorption_percent": 18.6}, "structure": {"cell": {"a": 11.019, "b": 7.364, "c": 11.226, "beta": 106.72}, "sites": [["Cs", "4i", 0.3242, 0, 0.482], ["Cs", "4i", 0.3465, 0, 0.0715], ["Nb", "2a", 0, 0, 0], ["Nb", "4i", 0.0503, 0, 0.6831], ["Si", "8j", 0.1568, 0.2906, 0.2319], ["O", "2c", 0, 0, 0.5], ["O", "4i", 0.0822, 0, 0.8696], ["O", "4i", 0.3958, 0, 0.7885], ["O", "8j", 0.0854, 0.1916, 0.3221], ["O", "8j", 0.1204, 0.1926, 0.0971], ["O", "8j", 0.1914, 0.1916, 0.7023]], "relaxed_in": "r²SCAN", "starting_structure": "a guess, made by putting other elements into another crystal's structure, and relaxing or resizing it with learned potentials"}, "ground_state": {"method": "r²SCAN", "program": "dft", "energy_above_hull_meV_per_atom": 7, "magnetic_order": "ferromagnetic", "kind_of_order_is_decided_in_this_method": false}, "notes_on_the_results": {"notes": ["Every transition is moved up by 0.58 eV, which makes the least direct gap 0.97 eV, as in HSE06. The band gap in HSE06 is 0.82 eV, and without phonons nothing is absorbed between the two.", "The transition across r²SCAN's least direct gap, at a point near k = (0.8, 0, −0.53), is forbidden or nearly so: its Kane energy 2|p|²/m is under 0.01 eV. No transition at that point up to 3.0 eV higher has a mean Kane energy of 1 eV.", "The polarisations' onsets lie close together: their spread, from where one reaches 1 per μm to where all do, is 0.02 eV.", "Up to 8 eV, the mean ε₂, smoothed by 0.1 eV, has peaks of 9.9 at 1.2 eV, 0.17 at 2.4 eV and 4.1 at 5.8 eV.", "Light of 589 nm lies above the direct gap, so the index there is the real part of a complex one, which we haven't tested and which can change fast with the wavelength. The mean index rises by 0.2335 from 656 to 486 nm, for an Abbe number of 1.7, which doesn't count, since the crystal absorbs at or near those wavelengths.", "The mean indices, the absorption, its onsets and the efficiency are from n and k averaged over the three principal polarisations, whose permittivities are the eigenvalues of the complex tensor. The electronic permittivity is the mean of those eigenvalues in the static limit, and so needn't be the mean index squared. At 589 nm the three polarisations have indices of 0.45, 1.83 and 1.88, and coefficients 4πk/λ of 3.2, 0.01 and 0.12 per μm. Where the polarisations differ much, a real film or powder can be far from their mean, depending on its grains' size and orientation. Strong transitions at lower photon energies push at least one polarisation's ε₁ near or below zero there. Local fields and those transitions' lifetimes would move and weaken that resonance, so the values at this wavelength are only rough.", "Sunlight (AM1.5G) offers 53.1 mA/cm² above the band gap of 0.82 eV, of which a film 500 nm thick on a mirror, with no reflection at its front, absorbs 38.0 by direct transitions. With only the radiative loss of a perfect absorber with that gap, a film's efficiency would be 18.6%. That is as uncertain as the absorption near the edge.", "The shift exceeds the gap that it corrects, so the strength of the absorption near the edge is uncertain. Where that absorption is strong, the index is uncertain too, even at long wavelengths. In a magnet one shift for all transitions is crude, and those within an ion's own shell, which colour many such crystals, are missing.", "HSE06 can hold up moments and open a false gap in a compound of a 4d or 5d metal that is really a metal, as many ruthenates and molybdates are.", "The remaining notes are on the crystal's structure and ground state.", "The crystal's relaxation began in space group Cm with 28 atoms in the primitive cell, and ended within 0.03 Å of the higher symmetry of space group C2/m.", "The magnetic order is undecided, since the lowest states are too close to rank with confidence.", "In r²SCAN, a gap as narrow as this crystal's is often half the real one, or less."]}, "run_times": {"this_property": ["HSE06 single point with band energies, 2 runs (28 atoms, 18 k-points, spin-polarised): 60 s (bands at 8 k-points) and 2.6 min (bands at 7 k-points) on 16 vCPUs.", "PBEsol+U single point (28 atoms, 9 k-points, spin-polarised): 59 s on 4 vCPUs (Intel Xeon).", "HSE06 single point (28 atoms, 18 k-points, spin-polarised): 70 s on 16 vCPUs (Intel Xeon).", "r²SCAN single point with independent-particle optics (28 atoms, 240 k-points, 202 bands, k·p interpolation between the k-points, spin-polarised): 6.9 min on 16 vCPUs (Intel Xeon).", "r²SCAN single point with independent-particle optics (28 atoms, 240 k-points, 1 k-point for the optics, 48 empty bands, spin-polarised): 4.7 min on 16 vCPUs (Intel Xeon).", "Together these used 4.4 vCPU-hours."]}}